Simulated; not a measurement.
{"formula": "VCrAlC", "space_group": "P-6m2", "property": "orbital make-up of the electronic states", "method": {"name": "r²SCAN, with Löwdin's projections of the states", "program": "our DFT code", "known_error": "In our tests on 61 crystals, our DFT code and VASP agreed within 0.05 eV on a centre and 1 point on a share nine times in ten, but another choice of orbitals often changes a share by 10 to 60% of itself, and typically moves a centre by 0.1 eV, or by 0.3 for an early metal's d and 0.7 for a metal's p."}, "notes": ["Our DFT code projects the states on free atoms' orbitals, made orthogonal by Löwdin's method, and our own script averages over energy, so counts and shares are approximate.", "A shell's centre is the mean energy of the middle 80% of its filled states, over all its element's atoms, and its marks are the means around their 10% and 90% points. Its count includes its share of the bonds, so a formally empty shell has one too.", "Energies are from the Fermi level, and states are counted down to −17 eV. A shell may have gaps between its marks, so its centre is a mean and needn't be a level. Weight in a distant band can pull a mark far out, and the centre too.", "Densities of states are of both spins, and are converged to about 5%, except beside narrow peaks and in dips. Those at the Fermi level are averaged over about 0.1 eV, so beside a steep edge they take in its tail.", "The rest of the states lies in shells that aren't named, such as most elements' outer s, or in no orbital, as between the atoms. Most metals' empty p shells aren't projected on, so their neighbours' counts and shares take in part of that weight.", "The remaining notes are on the crystal's structure and ground state.", "r²SCAN puts the magnetic metals Cr, Fe and Co too low in energy beside many of their compounds, so one that has been made can seem unstable, most of all where that element is among its competing phases.", "r²SCAN can give a metal moments that are too large, or that the real one lacks, and can choose the wrong order."], "caution": "The crystal's structure or ground state is in some doubt; see the notes after the results.", "structure": {"cell": {"a": 2.877, "c": 12.938}, "sites": [["V", "2g", 0, 0, 0.3335], ["Cr", "2h", "1/3", "2/3", 0.1628], ["Al", "1a", 0, 0, 0], ["Al", "1d", "1/3", "2/3", 0.5], ["C", "2i", "2/3", "1/3", 0.2467]], "relaxed_in": "r²SCAN", "starting_structure": "a calculated one from the Open Quantum Materials Database"}, "values": {"filled_shells": {"V 3d": {"electrons_per_atom": 3.9, "centre_eV": -2.63, "lower_mark_eV": -6.5, "upper_mark_eV": -0.5}, "Cr 3d": {"electrons_per_atom": 5.1, "centre_eV": -2.68, "lower_mark_eV": -6.3, "upper_mark_eV": -0.6}, "Al 3p": {"electrons_per_atom": 2.3, "centre_eV": -3.62, "lower_mark_eV": -7.6, "upper_mark_eV": -1.5}, "C 2p": {"electrons_per_atom": 3.2, "centre_eV": -4.83, "lower_mark_eV": -6.5, "upper_mark_eV": -3.1}}, "states_at_the_fermi_level_per_eV_per_atom": 0.43, "mean_states_per_eV_per_atom_in_ranges_from_the_fermi_level": {"−1.5 to 0 eV": 0.51, "−0.3 to 0 eV": 0.4, "0 to 0.3 eV": 0.57, "0 to 1.5 eV": 0.76}, "shares_at_the_fermi_level_percent": {"V 3d": 45, "Cr 3d": 45, "Al 3p": 4, "C 2p": 3, "the rest": 3}, "states_at_the_fermi_level_per_eV_per_atom_of_its_element": {"V 3d": 0.78, "Cr 3d": 0.77, "Al 3p": 0.072, "C 2p": 0.051}}, "ground_state": {"method": "r²SCAN", "program": "our DFT code", "energy_above_hull_meV_per_atom": 61, "magnetic_order": "antiferromagnetic"}, "notes_on_the_results": {"notes": ["Within 1.5 eV of the Fermi level the density of states, per eV and atom and averaged over about 0.1 eV, is highest (0.98) at +0.95 eV. Within 1.5 eV of the Fermi level it is lowest (0.38) at −0.15 eV.", "The remaining notes are on the crystal's structure and ground state.", "A non-collinear magnetic order, of which none was calculated, is likely to be lower.", "In its magnetic order, a distortion strains the crystal by up to 0.3% and shifts atoms by up to 0.01 Å, which is averaged out in the structure that is given."]}, "run_times": {"this_property": ["Our DFT code, r²SCAN single point with density of states (32 atoms, 126 k-points, 780-point k-mesh for the density of states, spin-polarised): 12 min on 16 vCPUs (Intel Xeon)."]}}